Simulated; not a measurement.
{"formula": "CeRhPb", "space_group": "P-62m", "property": "plasma frequency and Fermi velocity", "method": {"name": "r²SCAN", "program": "The DFT code and BoltzTraP2 26.3.1", "known_error": "In our tests on 28 metals, its plasma frequencies missed the measured ones by 13% in the median and were mostly too high, most of all in the magnets Fe and FeSn, at 1.7 and 2.6 times the measured."}, "notes": ["BoltzTraP2 interpolated the bands from 1020 irreducible k-points. The sums over the Fermi surface are at 300 K, without spin–orbit coupling. The plasma frequency is Drude's, unscreened. All electrons are taken to have one mean free path λ, which isn't calculated. Correlations that make electrons heavier are left out.", "These are the figures of the magnetic order that is given, and can change much with that order.", "Where Ce's 4f states lie at the Fermi level, their correlation can make the real velocity and plasma frequency far lower.", "The remaining notes are on the crystal's structure and ground state.", "r²SCAN leaves the 4f electron of trivalent Ce at the Fermi level, which can make an insulator a metal. A partly filled 4f shell has several states in r²SCAN, and a calculation can end in one that is up to 0.1 eV per atom above the lowest.", "r²SCAN can give a metal moments that are too large, or that the real one lacks, and can choose the wrong order."], "caution": "The crystal's structure or ground state is in some doubt; see the notes after the results.", "structure": {"cell": {"a": 7.748, "c": 3.991}, "sites": [["Ce", "3f", 0.411, 0, 0], ["Rh", "1a", 0, 0, 0], ["Rh", "2d", "1/3", "2/3", 0.5], ["Pb", "3g", 0.7417, 0, 0.5]], "relaxed_in": "r²SCAN", "starting_structure": "a calculated one from the Materials Project"}, "values": {"plasma_frequency_eV": 1.58, "rms_fermi_velocity_1e5_m_per_s": 1.06, "resistivity_times_mean_free_path_1e-16_ohm_m2": 28.9, "lowest_plasma_frequency_eV": 1.13, "highest_plasma_frequency_eV": 2.22, "resistivity_times_mean_free_path_along_best_axis_1e-16_ohm_m2": 15.4, "resistivity_times_mean_free_path_along_worst_axis_1e-16_ohm_m2": 51.4}, "ground_state": {"method": "r²SCAN", "program": "dft", "energy_above_hull_meV_per_atom": 0, "magnetic_order": "antiferromagnetic", "kind_of_order_is_decided_in_this_method": false}, "notes_on_the_results": {"notes": ["The plasma frequency is 1.13 eV in the ab plane and 2.22 along c, with a root mean square of 1.58. On their own k-mesh, these sums have 1.96 states per eV and atom at the Fermi level.", "The resistivity times λ is 51.4 × 10⁻¹⁶ Ω m² in the ab plane and 15.4 along c, with a harmonic mean of 28.9.", "The remaining notes are on the crystal's structure and ground state.", "Learned potentials relaxed some other structures of this formula and put them higher, and DFT didn't calculate them, so one may still be lower.", "The magnetic order is undecided, since the lowest states are too close to rank with confidence."]}, "run_times": {"this_property": ["r²SCAN single point with band energies, 9 runs (18 atoms, 312 k-points, spin-polarised): from 9.2 min (bands at 56 k-points) to 24 min (bands at 340 k-points) on 16 vCPUs (AMD EPYC), summing to 2.7 h.", "BoltzTraP2, band interpolation and Boltzmann transport, 4 runs (18 atoms, 28 bands): from 4 s (369 irreducible k-points) to 8 s (1,020 irreducible k-points) on 4 vCPUs, summing to 22 s.", "Together these used 43 vCPU-hours."]}}